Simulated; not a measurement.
{"formula": "FeCH3PO3·H2O", "space_group": "P2_1", "property": "magnetic ordering temperature, exchange couplings and magnons", "method": {"name": "r²SCAN+rVV10 fit to collinear orders' energies, with a classical Monte Carlo", "program": "The DFT code and UppASD 6.0.2", "known_error": "On insulators in our tests, it came within a quarter of the measured ordering temperature for 8 of 17, and was mostly too high."}, "notes": ["These values belong to the calculated collinear order, which may well not be the real one, and another order would have others.", "The couplings are from the energies of collinear orders, with the relaxed crystal held. 13 runs were made, in cells of up to 96 atoms. The k-meshes have 12 to 20 points.", "The Curie–Weiss temperature is much rougher than an ordering temperature, and can have the wrong sign where couplings compete.", "A coupling's neighbours are the number of such pairs that an atom of its first site has, on average.", "With the same couplings, quantum spins S would have mean-field and Curie–Weiss temperatures (S + 1)/S times as large as these classical ones.", "For Cr, Mn, Fe and Ni, r²SCAN's couplings are about 1.2 to 2.2 times too strong (judging by Alaei et al., arXiv:2504.15764). Classical spins order too low, which partly hides that in the temperature.", "The remaining notes are on the crystal's structure and ground state.", "Without a U, the gap in r²SCAN+rVV10 of a compound with moments on an open d shell can be several times too narrow.", "r²SCAN+rVV10 can choose the wrong magnetic order, or give one to a crystal that really has none."], "caution": "Some of these results are doubtful; see the notes after them.", "values": {"neel_temperature_K": 8.2, "mean_field_temperature_K": 35, "curie_weiss_temperature_K": -56, "model_keeps_the_order": true, "magnon_bandwidth_meV": 6.1, "fastest_magnon_speed_km_per_s": 2.2, "mean_spins_with_what_they_induce_μB": {"Fe": 4.0}, "chief_couplings": [{"pair": "Fe–Fe", "distance_Å": 3.69, "neighbours": 2, "spins": "opposed", "J_meV": -2.42}, {"pair": "Fe–Fe", "distance_Å": 3.76, "neighbours": 2, "spins": "opposed", "J_meV": -3.45}, {"pair": "Fe–Fe", "distance_Å": 4.75, "neighbours": 2, "spins": "parallel", "J_meV": 0.08}, {"pair": "Fe–Fe", "distance_Å": 5.66, "neighbours": 2, "spins": "parallel", "J_meV": -1.41}, {"pair": "Fe–Fe", "distance_Å": 7.39, "neighbours": 2, "spins": "parallel", "J_meV": 0.01}]}, "structure": {"cell": {"a": 5.662, "b": 4.751, "c": 8.596, "beta": 90.47}, "sites": [["Fe", "2a", 0.2458, 0, 0.4737], ["H", "2a", 0.0804, 0.4263, 0.9465], ["H", "2a", 0.0866, 0.3939, 0.2861], ["H", "2a", 0.2536, 0.1203, 0.9115], ["H", "2a", 0.3571, 0.4511, 0.2976], ["H", "2a", 0.3925, 0.444, 0.9623], ["C", "2a", 0.2458, 0.3485, 0.8986], ["P", "2a", 0.2614, 0.4364, 0.697], ["O", "2a", 0.0533, 0.287, 0.6106], ["O", "2a", 0.2401, 0.3025, 0.2835], ["O", "2a", 0.2543, 0.7526, 0.6782], ["O", "2a", 0.4868, 0.2978, 0.6288]], "relaxed_in": "r²SCAN+rVV10", "starting_structure": "a calculated one from the Materials Project"}, "ground_state": {"method": "r²SCAN+rVV10", "program": "dft", "energy_above_hull_meV_per_atom": 44, "magnetic_order": "antiferromagnetic", "kind_of_order_is_decided_in_this_method": null}, "notes_on_the_results": {"notes": ["They are fitted to E = −Σ J e·e over pairs of unit vectors, so a positive J favours parallel spins. There are 6 couplings, out to 8.6 Å, which take in those of longer bonds. Of the couplings, 1 is too small to tell from none, and taken as none. The fit has no separate term for one bond within that reach, at 7.39 Å, so its coupling is either missing or taken in by others. The fit misses the energies by 0.00 meV per spin, where those energies span 12 meV per spin.", "All of one atom's couplings add up to: Fe +9.11 meV. In such a sum each counts as positive where it favours this order. In the model, parallel spins lie 12 meV per spin above this order, with the structure held.", "In the model this order is stable against every small turn, so no spiral, canting or other order lies lower.", "In one direction its order has next to no stiffness, since its layers or chains are hardly coupled or since couplings cancel, and a lone layer or chain of such spins never quite orders. So the Monte Carlo's figure is only an estimate: the temperature at which the order spreads across the finite sample that was simulated, or across one of its layers. Whether and where the real crystal orders would depend on its anisotropy and on quantum fluctuations, which are left out.", "The magnons are from linear spin-wave theory without anisotropy. The long waves' speed in the slowest direction couldn't be settled.", "The remaining notes are on the crystal's structure and ground state.", "Whether the kind of order is decided isn't given, since it didn't pass our checks.", "The crystal's relaxation began in space group Pc with 24 atoms in the primitive cell, and didn't keep that symmetry."]}, "run_times": {"this_property": ["r²SCAN+rVV10 single point, 13 runs (spin-polarised): from 17 s (48 atoms, 20 k-points) to 35 s (96 atoms, 12 k-points) on 16 vCPUs (AMD EPYC), summing to 6.2 min.", "UppASD, classical Heisenberg Monte Carlo temperature scan with the model's ground state and spin waves, 2 runs (4 spins and 20 couplings per cell, supercells of some thousands of spins): 32 s to 2.9 min each on 16 vCPUs.", "Together these used 2.6 vCPU-hours."]}}